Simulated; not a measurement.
{"material": "amorphous La₄₁Si₄₀Zr₁₉ oxide", "family": "optical oxide films and glasses", "design": {"base": "La", "second": "Zr", "second_percent": 19, "third": "Si", "third_percent": 40, "fourth": null, "fourth_percent": 0}, "nominal_atomic_percent": {"La": 14.67, "O": 64.22, "Si": 14.31, "Zr": 6.8}, "method": "One cell of this glass, which learned potentials quenched from the melt and DFT then relaxed. One cell's values scatter about the glass's. Springs kept the hot anions from pairing. So fast a quench leaves more disorder than a real glass has, and the composition may really crystallise or unmix. VASP then calculated the cells in r²SCAN+rVV10 at one k-point, without spin. A cell counts as relaxed if no force is over 0.15 eV/Å. A learned potential proposes how the ions follow a strain or a field, and directions in which it slides are pinned. That can leave one cell's modulus a fifth too high. The moduli are Voigt's averages, an upper bound. Neighbours are counted within 1.32 times the cation's usual distance to its three nearest anions, and their means are over the cations. The mean bond length averages each kind of bond's median. The formation energy is from the elements' crystals and molecules, whose runs had their own cutoff and k-meshes, with no correction. The electrons' responses are plain r²SCAN's. The spectrum is of independent electrons on a finer mesh, with the empty bands raised by HSE06's shift. Tauc's line is fitted where α is 30,000 to 200,000 per cm, and no gap is given where it ends well below the cells' lowest transitions. The index is at 633 nm, from ε∞ in a finite field, with that spectrum's dispersion.", "check_against_measurements": {"summary": "Against measurements on dense films and bulk glasses of oxides and oxynitrides, this method's mean error, and its root-mean-square error in a change, were: density 1% low and 5% (45 cases); Young's modulus 18% low and 21% (29 cases); index 1% high and 3% (34 cases); dielectric constant κ 3% low and 37% (76 cases); Tauc gap 13% low and 23% (31 cases, and 1 with no value). Over amorphous materials of all sorts, they were 1% high and 2% for 50 bond lengths, and 1% high and 13% for 53 coordination numbers. No formation energy or thermal conductivity was compared.", "properties": {"density": {"bar": "met", "least_change_taken_as_resolved": "12%"}, "Young's modulus": {"bar": "missed, with an error in a change of 21% (23% among films), against a bar of 11% and 64% for predicting no change", "least_change_taken_as_resolved": "26%"}, "refractive index": {"bar": "missed, with an error in a change of 4.1% among films, against a bar of 3.5% and 19% for predicting no change", "least_change_taken_as_resolved": "7%"}, "dielectric constant κ": {"bar": "missed, with an error in a change of 37% (45% among films), against a bar of 15% and 90% for predicting no change", "least_change_taken_as_resolved": "57%"}, "Tauc gap": {"bar": "missed, with an error in a change of 23%, against a bar of 9% and 39% for predicting no change", "least_change_taken_as_resolved": "26%"}, "mean bond length": {"bar": "missed, with an error in a change of 2.7% among films, against a bar of 2% and 22% for predicting no change", "least_change_taken_as_resolved": "4%"}, "mean coordination number": {"bar": "missed, with an error in a change of 13% (15% among films), against a bar of 10% and 69% for predicting no change", "least_change_taken_as_resolved": "17%"}}}, "known_limit": "In the comparison with measurements, five of nine films with much La or Zr had a calculated κ of 1.6 to 1.8 times the measured one, though two of LaLuO₃ had a third too little. So a rise in κ that comes from adding either may not be real.", "atoms_in_the_cell": {"La": 14, "O": 63, "Si": 14, "Zr": 7}, "density_g_per_cm3": 4.904, "youngs_modulus_gpa": 110.252, "mean_coordination": 5.857, "mean_bond_length_angstrom": 2.191, "formation_energy_ev_per_atom": -3.486, "static_dielectric_constant": 16.461, "refractive_index": 1.9, "tauc_gap_ev": 5.868, "bulk_modulus_gpa": 99.351, "shear_modulus_gpa": 41.92, "electronic_dielectric_constant": 3.525, "hse06_gap_between_levels_at_gamma_ev": 5.703, "failures": [], "structure_from_the_learned_potential": {"cubic_cell_side_angstrom": 11.076, "positions_angstrom": {"La": [[7.894, 8.472, 6.5], [10.812, 3.897, 2.819], [3.566, 7.733, 7.793], [8.458, 1.397, 1.114], [7.059, 8.265, 10.807], [4.401, 2.009, 1.224], [3.832, 5.698, 0.089], [0.843, 8.503, 0.07], [3.145, 1.771, 4.476], [0.452, 7.351, 5.277], [6.436, 10.445, 3.614], [10.526, 1.029, 5.446], [4.097, 8.057, 2.962], [7.268, 2.925, 4.636]], "O": [[1.907, 11.048, 5.408], [1.623, 5.154, 4.488], [3.506, 3.726, 3.079], [6.001, 3.719, 8.985], [10.61, 9.574, 9.169], [1.805, 4.36, 9.101], [8.651, 5.058, 8.256], [9.859, 7.231, 6.886], [2.158, 6.908, 9.677], [0.042, 2.693, 7.508], [2.834, 3.475, 0.216], [3.142, 8.683, 0.763], [6.303, 1.679, 10.856], [10.803, 6.033, 9.209], [3.825, 0.151, 10.896], [7.622, 5.951, 10.634], [10.775, 1.804, 1.547], [0.581, 0.299, 7.739], [4.919, 6.337, 9.265], [6.005, 0.827, 8.0], [7.892, 5.968, 6.014], [6.664, 4.929, 3.549], [9.343, 2.38, 3.878], [0.184, 4.082, 0.098], [9.861, 1.073, 9.406], [5.803, 4.555, 6.567], [5.619, 7.176, 6.845], [2.237, 9.84, 9.143], [0.719, 10.582, 0.719], [0.096, 10.947, 3.225], [8.622, 10.52, 2.608], [10.26, 6.249, 3.363], [2.748, 8.399, 5.081], [8.237, 1.707, 6.566], [1.09, 8.763, 7.104], [8.367, 10.537, 8.008], [10.386, 4.88, 6.042], [5.489, 6.786, 1.292], [8.116, 7.29, 1.979], [5.412, 9.739, 1.414], [10.465, 8.585, 2.302], [9.788, 9.387, 4.767], [5.87, 4.06, 0.526], [8.521, 10.273, 10.697], [5.318, 1.944, 5.578], [3.609, 1.771, 8.502], [8.265, 3.261, 10.393], [6.486, 1.561, 2.721], [3.108, 3.352, 6.399], [2.238, 1.179, 2.264], [8.859, 4.465, 1.526], [7.009, 10.584, 5.879], [0.906, 2.656, 4.835], [1.648, 6.01, 7.219], [6.195, 7.998, 4.285], [2.652, 6.166, 2.259], [10.281, 6.701, 0.632], [4.121, 10.402, 4.231], [7.456, 7.677, 8.618], [3.865, 10.016, 6.927], [4.1, 5.998, 4.363], [4.948, 9.255, 9.867], [1.154, 1.957, 9.857]], "Si": [[9.95, 9.847, 3.222], [9.719, 7.089, 2.11], [9.309, 10.612, 9.361], [0.775, 0.628, 1.855], [1.47, 3.434, 10.446], [6.644, 3.184, 10.375], [0.91, 9.848, 8.219], [3.088, 9.954, 5.445], [9.28, 5.702, 6.885], [2.957, 5.171, 3.529], [4.275, 9.724, 0.238], [7.34, 0.499, 7.123], [0.152, 1.591, 8.665], [1.244, 5.876, 8.809]], "Zr": [[9.445, 5.046, 10.452], [4.117, 11.055, 8.767], [1.221, 4.002, 6.335], [4.903, 2.831, 7.297], [5.971, 6.135, 5.088], [6.572, 5.815, 8.258], [7.069, 5.467, 1.647]]}}, "structure_relaxed_by_dft": {"cubic_cell_side_angstrom": 11.05, "positions_angstrom": {"La": [[7.859, 8.469, 6.492], [10.799, 3.884, 2.839], [3.574, 7.73, 7.808], [8.48, 1.424, 1.136], [7.028, 8.237, 10.787], [4.423, 1.983, 1.218], [3.821, 5.668, 0.104], [0.832, 8.461, 0.067], [3.138, 1.793, 4.464], [0.451, 7.324, 5.264], [6.436, 10.419, 3.594], [10.504, 1.003, 5.44], [4.06, 8.065, 2.946], [7.255, 2.909, 4.623]], "O": [[1.9, 0.018, 5.412], [1.609, 5.145, 4.482], [3.46, 3.735, 3.035], [6.005, 3.705, 8.95], [10.572, 9.524, 9.148], [1.787, 4.326, 9.042], [8.628, 5.048, 8.256], [9.822, 7.237, 6.874], [2.162, 6.869, 9.676], [0.021, 2.684, 7.501], [2.847, 3.451, 0.19], [3.122, 8.656, 0.753], [6.305, 1.647, 10.803], [10.774, 6.022, 9.166], [3.802, 0.16, 10.852], [7.601, 5.932, 10.622], [10.807, 1.814, 1.551], [0.555, 0.285, 7.728], [4.915, 6.313, 9.26], [5.982, 0.824, 7.973], [7.86, 5.96, 6.031], [6.664, 4.917, 3.562], [9.309, 2.337, 3.852], [0.198, 4.078, 0.085], [9.825, 1.053, 9.42], [5.77, 4.565, 6.545], [5.604, 7.174, 6.834], [2.227, 9.794, 9.126], [0.718, 10.545, 0.705], [0.132, 10.913, 3.217], [8.624, 10.502, 2.597], [10.23, 6.205, 3.356], [2.693, 8.409, 5.009], [8.223, 1.745, 6.583], [1.092, 8.742, 7.067], [8.342, 10.516, 7.998], [10.366, 4.886, 6.04], [5.461, 6.751, 1.324], [8.091, 7.265, 1.988], [5.389, 9.729, 1.399], [10.459, 8.546, 2.322], [9.776, 9.4, 4.778], [5.87, 4.031, 0.518], [8.489, 10.21, 10.692], [5.3, 1.943, 5.556], [3.585, 1.786, 8.473], [8.266, 3.245, 10.362], [6.459, 1.562, 2.705], [3.106, 3.367, 6.382], [2.29, 1.131, 2.257], [8.829, 4.416, 1.536], [7.038, 10.602, 5.838], [0.897, 2.656, 4.828], [1.665, 6.011, 7.197], [6.179, 8.006, 4.283], [2.601, 6.184, 2.243], [10.245, 6.671, 0.631], [4.113, 10.401, 4.212], [7.43, 7.666, 8.606], [3.843, 9.989, 6.898], [4.086, 6.005, 4.329], [4.917, 9.218, 9.825], [1.152, 1.926, 9.837]], "Si": [[9.949, 9.826, 3.221], [9.694, 7.064, 2.113], [9.278, 10.563, 9.358], [0.812, 0.613, 1.844], [1.474, 3.408, 10.404], [6.645, 3.158, 10.335], [0.9, 9.807, 8.2], [3.064, 9.95, 5.419], [9.259, 5.701, 6.887], [2.929, 5.184, 3.509], [4.249, 9.702, 0.218], [7.333, 0.518, 7.113], [0.129, 1.577, 8.656], [1.247, 5.86, 8.782]], "Zr": [[9.43, 5.033, 10.42], [4.105, 11.045, 8.73], [1.215, 3.989, 6.344], [4.891, 2.842, 7.275], [5.952, 6.141, 5.067], [6.557, 5.797, 8.232], [7.049, 5.439, 1.65]]}}, "run_times": ["melt and quench on the learned potential PET-MAD-S 1.6 (with VASP's single points, to correct its pressure), 6 runs (98 to 103 atoms): 3,377 to 4,808 s each on 4 vCPUs (Intel Xeon).", "r²SCAN+rVV10 relaxation in VASP, 6 runs (98 to 103 atoms): 415 to 1,417 s each on 16 vCPUs (AMD EPYC, Intel Xeon).", "r²SCAN response to a field in VASP, 4 runs (98 to 103 atoms): 1,550 to 2,988 s each on 16 vCPUs (AMD EPYC, Intel Xeon).", "r²SCAN+rVV10 force constants in VASP, 4 runs (98 to 103 atoms): 633 to 1,031 s each on 16 vCPUs (AMD EPYC, Intel Xeon).", "r²SCAN+rVV10 elastic constants in VASP, 6 runs (98 to 103 atoms): 1,494 to 2,608 s each on 16 vCPUs (AMD EPYC).", "HSE06 levels in VASP, 4 runs (98 to 103 atoms): 224 to 365 s each on 16 vCPUs (AMD EPYC, Intel Xeon).", "r²SCAN optical spectrum in VASP, 4 runs (98 to 103 atoms): 740 to 1,190 s each on 16 vCPUs (AMD EPYC, Intel Xeon)."]}